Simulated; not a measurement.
{"formula": "Rh3Se8", "space_group": "R-3", "property": "surface energy and work function", "of": {"face": "(0 2 -2 1)", "termination": "3 Se, with Se at 0.80 Å beneath it as cut"}, "method": {"name": "r²SCAN on a slab", "program": "dft", "known_error": "In our r²SCAN tests, work functions were 0.2 eV too low on average and up to 0.7 (37 faces of 16 crystals), and five elements' mean surface energies within 21% of measurement; compounds' are untested."}, "notes": ["The surface stress is rough: in our test on one face of a metal, it went from 0.8 to 1.9 N/m with the mesh and the thickness.", "The cut breaks 6.4 Rh–Se (2.50 to 2.52 Å) and 6.4 Se–Se (2.41 to 2.48 Å) bonds per nm², for the two new faces together.", "The slab is bare and stoichiometric. A learned potential (PET-OMat) chose its cut and starting positions, from which r²SCAN relaxed it. A reconstruction may have been missed, and no other thickness was tried."], "caution": "Some of these results are doubtful; see the notes after them.", "structure": {"cell": {"a": 8.569, "c": 10.288}, "sites": [["Rh", "9d", 0.5, 0, 0.5], ["Se", "6c", 0, 0, 0.1204], ["Se", "18f", 0.0142, 0.2588, 0.373]], "relaxed_in": "r²SCAN", "starting_structure": "a measured one from the Crystallography Open Database", "slab": {"atoms": 33, "thickness_A": 10.5, "surface_cell": {"a": 8.46, "b": 8.46, "gamma": 119.1}}}, "values": {"surface_energy_J_per_m2": 0.73, "work_function_eV": 5.7, "tensile_surface_stress_averaged_over_directions_N_per_m": 1.6, "outer_atoms_move_out_from_slab_middle_A": {"Se": {"least": -0.19, "greatest": -0.04}}}, "ground_state": {"method": "r²SCAN", "program": "dft", "energy_above_hull_meV_per_atom": 0, "magnetic_order": "none"}, "notes_on_the_results": {"notes": ["Relaxing forms new Se–Se bonds of 2.36 Å in place of severed ones.", "It moves Se atoms by up to 1.1 Å, so the values are of a face that has rearranged, and may no longer end as it was cut."]}, "run_times": {"this_property": ["The learned potential PET-OMat, first guess at the structure, which DFT may not use (11 atoms): 9 s on 4 vCPUs (Intel Xeon).", "The learned potential PET-OMat, screening and relaxations of candidate slabs, 3 runs (at most 112 atoms): from 81 s (1 face) to 5.2 min (12 faces) on 16 vCPUs (AMD EPYC), summing to 8.0 min.", "r²SCAN relaxation in a fixed cell, 4 runs (cell with vacuum): from 61 s (22 atoms, 36 k-points, 6 steps) to 3.3 min (33 atoms, 30 k-points, 12 steps) on 16 vCPUs (AMD EPYC), summing to 8.0 min.", "r²SCAN single point, 8 runs: from 34 s (11 atoms, 1,008 k-points) to 2.4 min (66 atoms, 36 k-points, cell with vacuum) on 16 vCPUs (AMD EPYC), summing to 9.0 min.", "Together these used 6.7 vCPU-hours.", "These runs were for 4 cuts of its faces together."]}}